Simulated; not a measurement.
{"formula": "Cs2NpV3F12", "space_group": "C2/m", "property": "Mössbauer parameters", "of": {"nucleus": "237Np"}, "method": {"name": "r²SCAN", "program": "dft", "known_error": "In our tests its isomer shifts missed 6 measured ones by 6 mm/s on average, of a range of 92."}, "notes": ["The parameters are for atoms at rest. They are calculated with harder PAW data than usual. Velocities are for the γ ray of 59.54 keV. They are calculated without the U, on the structure and in the magnetic order that r²SCAN+U gave. The coupling is eQVzz, for the ground level's tabulated quadrupole moment Q of +3886 mb (Stone, IAEA, INDC(NDS)-0833, 2021).", "The isomer shift is against NpAl₂, from the density at the nucleus by a straight line that is fitted to the measured shifts of 6 sites. So few sites, of which only one is in a metal, make the known error itself unsure. The one of Np(VI) was missed by 16 mm/s when it was left out of the fit. We haven't compared this nucleus's calculated couplings with measured ones.", "Spin–orbit coupling is left out, which can move the gradients at and beside Np. In our tests it moved some heavy elements' by next to nothing, and Bi's in Bi₂Se₃ by over half.", "The gradients are those of the magnetic state, whose order, uneven filling of the orbitals or slight distortion can give a site a gradient or an asymmetry that the structure's symmetry forbids.", "The line was fitted to shifts from −57 to +35 mm/s, so one outside that range may be further off.", "The remaining notes are on the crystal's structure and ground state.", "The ground state's moments on neptunium are the spins alone, without the orbital moments that spin–orbit coupling brings. The real moments on neptunium, and their order, may be quite different, or they may vanish.", "r²SCAN+U can choose the wrong magnetic order, or give one to a crystal that really has none.", "With a U, an order of the d orbitals can distort a crystal far more than it really does."], "caution": "The crystal's structure or ground state is in some doubt; see the notes after the results.", "structure": {"cell": {"a": 12.858, "b": 7.419, "c": 7.762, "beta": 125.28}, "sites": [["Cs", "4i", 0.3968, 0, 0.6384], ["Np", "2a", 0, 0, 0], ["V", "2c", 0, 0, 0.5], ["V", "4e", 0.25, 0.25, 0], ["F", "4i", 0.0969, 0, 0.3607], ["F", "4i", 0.2334, 0, 0.0917], ["F", "8j", 0.1059, 0.28, 0.0275], ["F", "8j", 0.1198, 0.1965, 0.6937]], "relaxed_in": "r²SCAN+U (U = 1 eV on Np and 1 eV on V)", "starting_structure": "a calculated one from the Alexandria database"}, "values": {"sites": {"Np": {"isomer_shift_mm_per_s": 38, "quadrupole_coupling_mm_per_s": null}}}, "ground_state": {"method": "r²SCAN+U", "program": "dft", "energy_above_hull_meV_per_atom": 47, "magnetic_order": "ferromagnetic", "kind_of_order_is_decided_in_this_method": false}, "notes_on_the_results": {"notes": ["At Np the calculation gives a quadrupole coupling eQVzz of +57.81 mm/s, from Vzz = +29.5 at 86° to its shortest bond (to F) and η = 0.62, with Vzz in 10²¹ V/m².", "No quadrupole coupling is given as a value, since the f shell may be partly filled, and this calculation can't be relied on for which of its orbitals are filled.", "No hyperfine field is given, since at Np it usually comes mostly from the 5f electrons' orbital moment, which needs spin–orbit coupling.", "The remaining notes are on the crystal's structure and ground state.", "The crystal's relaxation moved far from the starting structure.", "The crystal's relaxation began in space group R-3m with 18 atoms in the primitive cell, and didn't keep that symmetry.", "The magnetic order is undecided, since the lowest states are too close to rank with confidence.", "The electrons with a U may settle in several states, and this is the lowest that a search found in this cell.", "The ground state's Fermi level lies about 0.1 eV below a gap of about 1.9 eV, with 1 hole between them for every 18 atoms.", "The crystal comes out as a metal with its U, which suits insulators: a U favours moments, and an order of charges or orbitals that would open a gap can be missed."]}, "run_times": {"this_property": ["r²SCAN single point (18 atoms, 3×3×3 k-mesh, spin-polarised): 32 s on 4 vCPUs (AMD EPYC).", "r²SCAN single point (18 atoms, 300 k-points, spin-polarised): 62 s on 16 vCPUs (AMD EPYC).", "r²SCAN single point with electric field gradients, 2 runs (18 atoms, spin-polarised, 800 eV cutoff): 2.8 min (576 k-points) and 3.6 min (300 k-points) on 16 vCPUs.", "Together these used 2.0 vCPU-hours."]}}